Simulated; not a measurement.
{"formula": "Ti3VNi12", "space_group": "P4/mmm", "property": "plasma frequency and Fermi velocity", "method": {"name": "r²SCAN", "program": "The DFT code and BoltzTraP2 26.3.1", "known_error": "In our tests on 28 metals, its plasma frequencies missed the measured ones by 13% in the median and were mostly too high, most of all in the magnets Fe and FeSn, at 1.7 and 2.6 times the measured."}, "notes": ["BoltzTraP2 interpolated the bands from 128 irreducible k-points. The sums over the Fermi surface are at 300 K, without spin–orbit coupling. The plasma frequency is Drude's, unscreened. All electrons are taken to have one mean free path λ, which isn't calculated. Correlations that make electrons heavier are left out.", "These are the figures of the magnetic order that is given, and can change much with that order.", "The remaining notes are on the crystal's structure and ground state.", "r²SCAN can give a metal moments that are too large, or that the real one lacks, and can choose the wrong order."], "caution": "The crystal's structure or ground state is in some doubt; see the notes after the results.", "structure": {"cell": {"a": 3.559, "c": 14.282}, "sites": [["Ti", "1a", 0, 0, 0], ["Ti", "2g", 0, 0, 0.2514], ["V", "1b", 0, 0, 0.5], ["Ni", "1c", 0.5, 0.5, 0], ["Ni", "1d", 0.5, 0.5, 0.5], ["Ni", "2h", 0.5, 0.5, 0.2506], ["Ni", "4i", 0, 0.5, 0.1253], ["Ni", "4i", 0, 0.5, 0.3757]], "relaxed_in": "r²SCAN", "starting_structure": "a calculated one from the Alexandria database"}, "values": {"plasma_frequency_eV": 2.44, "rms_fermi_velocity_1e5_m_per_s": 3.06, "resistivity_times_mean_free_path_1e-16_ohm_m2": 33.8, "lowest_plasma_frequency_eV": 2.17, "highest_plasma_frequency_eV": 2.56, "resistivity_times_mean_free_path_along_best_axis_1e-16_ohm_m2": 28.3, "resistivity_times_mean_free_path_along_worst_axis_1e-16_ohm_m2": 55.6, "spin_polarisation_of_current_percent": -14}, "ground_state": {"method": "r²SCAN", "program": "dft", "energy_above_hull_meV_per_atom": 34, "magnetic_order": "ferromagnetic", "kind_of_order_is_decided_in_this_method": false}, "notes_on_the_results": {"notes": ["The plasma frequency is 2.56 eV in the ab plane and 2.17 along c, with a root mean square of 2.44.", "The resistivity times λ is 28.3 × 10⁻¹⁶ Ω m² in the ab plane and 55.6 along c, with a harmonic mean of 33.8.", "The mean plasma frequency is 1.60 eV for the majority spin and 1.84 eV for the minority spin, which add in squares. In these sums the two spins have 0.25 and 0.03 states per eV and atom, with root-mean-square velocities of 2.12 and 7.32 × 10⁵ m/s. With one relaxation time, the current's spin polarisation is 14%, in favour of the minority spin.", "The remaining notes are on the crystal's structure and ground state.", "The magnetic order is undecided, since the lowest states are too close to rank with confidence."]}, "run_times": {"this_property": ["r²SCAN single point with band energies, 4 runs (16 atoms, 1,352 k-points, spin-polarised): from 50 s to 2.0 min (both of those: bands at 160 k-points) on 16 vCPUs, summing to 5.2 min.", "BoltzTraP2, band interpolation and Boltzmann transport, 2 runs (16 atoms, 17 bands): 10 s (56 irreducible k-points) and 15 s (128 irreducible k-points) on 4 vCPUs (Intel Xeon).", "Together these used 84 vCPU-minutes."]}}